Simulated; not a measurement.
{"formula": "Hf2Rh2BiSb", "space_group": "Pm", "property": "relaxed structure and formation energy", "method": {"name": "r²SCAN", "program": "dft", "known_error": "On compounds other than oxides and halides in our tests, it missed measured formation enthalpies by 0.06 eV per atom and volumes by 1.6% on average. Its competing phases and elements may have used any of our builds. Put on one zero, their energies agreed within 0.13 meV per atom in nine of ten, but about one magnetic run in fifty ended in another state."}, "notes": ["A learned potential took the relaxation's first steps, and DFT finished it. No distortion of lower symmetry was looked for, except any that an order of spins or orbitals brings, so the crystal may be unstable against one.", "The values with spin–orbit coupling rest on a further run, with no atom moved. All the others leave it out. In our tests on four compounds of Pb, formation energies lay 0.12 eV per atom below measured enthalpies on average without the coupling, and 0.03 below with it.", "The hull is built from a list of measured and predicted phases of these elements, in the same method. Most of those were relaxed by a learned potential and then loosely by DFT, which in a few left the potential's cell as it was.", "In our tests the cohesive energies of 22 transition metals missed by 0.4 eV per atom on average, and a compound carries its elements' errors in proportion.", "Without spin–orbit coupling, which lowers free atoms of Tl, Pb, Bi and Po, the cohesive energy is too high.", "A label such as Hf1 counts that element's sites, in the structure's order.", "Our list of phases has no other structure of this formula, so none was compared."], "caution": "Some of these results are doubtful; see the notes after them.", "values": {"formation_energy_eV_per_atom": -0.895, "energy_above_hull_meV_per_atom": 1, "cohesive_energy_eV_per_atom": 5.63, "band_gap_eV": 1.14, "gap_is_direct": true, "least_direct_gap_eV": 1.14, "density_g_per_cm3": 11.74, "volume_Å3_per_atom": 21.06, "magnetic_order": "none", "formation_energy_with_spin_orbit_eV_per_atom": -0.87, "band_gap_with_spin_orbit_eV": 1.1, "least_direct_gap_with_spin_orbit_eV": 1.1, "dimensions_of_bonding": 3, "is_polar": true, "nearest_neighbours_Å": {"Hf–Rh": 2.67, "Rh–Sb": 2.7, "Rh–Bi": 2.74}, "neighbours": {"Hf1": "4 Rh (2 at 2.68 and 2 at 2.72 Å), 5 Sb (1 at 3.14, 2 at 3.15 and 2 at 3.16 Å) and 1 Bi at 3.18 Å", "Hf2 and Hf8": "4 Rh at 2.72 to 2.77 Å, 2 Sb at 3.14 to 3.17 Å and 4 Bi at 3.15 to 3.19 Å", "Hf3 and Hf5": "4 Rh at 2.70 to 2.83 Å, 3 Sb at 3.13 to 3.15 Å and 3 Bi at 3.17 to 3.19 Å", "Hf4 and Hf6": "4 Rh at 2.67 to 2.79 Å, 2 Bi at 3.15 to 3.17 Å and 4 Sb at 3.15 to 3.16 Å", "Hf7": "4 Rh at 2.75 Å, 1 Sb at 3.14 Å and 5 Bi (4 at 3.17 and 1 at 3.20 Å)", "Rh1, Rh4 and Rh6": "4 Hf at 2.67 to 2.76 Å, 3 Sb at 2.71 to 2.73 Å and 1 Bi at 2.77 to 2.79 Å", "Rh2": "4 Bi (1 at 2.74 and 3 at 2.75 Å) and 4 Hf (2 at 2.75, 1 at 2.77 and 1 at 2.79 Å)", "Rh3, Rh7 and Rh8": "4 Hf at 2.70 to 2.79 Å, 2 Sb at 2.70 to 2.71 Å and 2 Bi at 2.77 Å", "Rh5": "1 Sb at 2.70 Å, 4 Hf (1 at 2.72, 2 at 2.73 and 1 at 2.83 Å) and 3 Bi (2 at 2.75 and 1 at 2.76 Å)", "Bi1, Bi2, Bi3 and Bi4": "4 Rh at 2.74 to 2.79 Å and 6 Hf at 3.15 to 3.20 Å", "Sb1, Sb2, Sb3 and Sb4": "4 Rh at 2.70 to 2.73 Å and 6 Hf at 3.13 to 3.17 Å"}, "lowest_mixture_of_other_formulas": [{"formula": "HfRhBi", "space_group": "F-43m", "share_of_atoms": 0.5, "formation_energy_eV_per_atom": -0.737, "structure_is_from": "Alexandria"}, {"formula": "HfRhSb", "space_group": "F-43m", "share_of_atoms": 0.5, "formation_energy_eV_per_atom": -1.057}], "energy_above_that_mixture_meV_per_atom": 1}, "structure": {"cell": {"a": 10.949, "b": 4.468, "c": 10.958, "beta": 109.5}, "sites": [["Hf", "1a", 0, 0, 0], ["Hf", "1a", 0.2468, 0, 0.751], ["Hf", "1a", 0.4976, 0, 0.4944], ["Hf", "1a", 0.7496, 0, 0.2485], ["Hf", "1b", 0.1235, 0.5, 0.37], ["Hf", "1b", 0.3721, 0.5, 0.124], ["Hf", "1b", 0.6257, 0.5, 0.8756], ["Hf", "1b", 0.8727, 0.5, 0.6235], ["Rh", "1a", 0.2449, 0, 0.9994], ["Rh", "1a", 0.4989, 0, 0.749], ["Rh", "1a", 0.7439, 0, 0.4939], ["Rh", "1a", 1.0001, 0, 0.2451], ["Rh", "1b", 0.1222, 0.5, 0.6282], ["Rh", "1b", 0.3725, 0.5, 0.3676], ["Rh", "1b", 0.6284, 0.5, 0.1277], ["Rh", "1b", 0.8774, 0.5, 0.8776], ["Bi", "1a", 0.4984, 0, 0.9996], ["Bi", "1a", 0.7489, 0, 0.7482], ["Bi", "1a", 0.9984, 0, 0.4976], ["Bi", "1b", 0.3727, 0.5, 0.6222], ["Sb", "1a", 0.2485, 0, 0.2478], ["Sb", "1b", 0.1233, 0.5, 0.8747], ["Sb", "1b", 0.6232, 0.5, 0.3725], ["Sb", "1b", 0.8745, 0.5, 0.1239]], "relaxed_in": "r²SCAN", "before_relaxation": {"source": "a calculated one from the Open Quantum Materials Database", "space_group": "Pm", "cell": {"a": 11.005, "b": 4.49, "c": 11.013, "beta": 109.48}, "sites": [["Hf", "1a", 0, 0, 0], ["Hf", "1a", 0.2466, 0, 0.7508], ["Hf", "1a", 0.4976, 0, 0.4943], ["Hf", "1a", 0.7491, 0, 0.2483], ["Hf", "1b", 0.1232, 0.5, 0.3695], ["Hf", "1b", 0.3717, 0.5, 0.1241], ["Hf", "1b", 0.6257, 0.5, 0.8757], ["Hf", "1b", 0.8728, 0.5, 0.6235], ["Rh", "1a", 0.2444, 0, 0.9994], ["Rh", "1a", 0.4991, 0, 0.7491], ["Rh", "1a", 0.7437, 0, 0.4938], ["Rh", "1a", 0.9996, 0, 0.2445], ["Rh", "1b", 0.1223, 0.5, 0.6281], ["Rh", "1b", 0.3723, 0.5, 0.3673], ["Rh", "1b", 0.628, 0.5, 0.1279], ["Rh", "1b", 0.8778, 0.5, 0.8778], ["Bi", "1a", 0.4979, 0, 0.9995], ["Bi", "1a", 0.7491, 0, 0.7482], ["Bi", "1a", 0.9982, 0, 0.4973], ["Bi", "1b", 0.3727, 0.5, 0.622], ["Sb", "1a", 0.2483, 0, 0.2479], ["Sb", "1b", 0.1233, 0.5, 0.8745], ["Sb", "1b", 0.6231, 0.5, 0.3727], ["Sb", "1b", 0.874, 0.5, 0.1237]]}}, "notes_on_the_results": {"notes": ["The formation energy is relative to hcp Hf, fcc Rh, rhombohedral Bi and rhombohedral Sb.", "No moments survive from a start with parallel spins.", "The band gap is direct, at Γ.", "Without spin–orbit coupling, a narrow gap in r²SCAN of a compound of Sb, Te, Hg or Tl can be too wide as well as too narrow."]}, "run_times": {"relaxation_and_ground_state": ["The learned potential PET-MAD, first guess at the structure, which DFT may not use (24 atoms): 13 s on 4 vCPUs (AMD EPYC).", "r²SCAN single point, 2 runs (24 atoms): 27 s (24 k-points, spin-polarised) and 35 s (84 k-points) on 16 vCPUs (AMD EPYC).", "r²SCAN single point (24 atoms, 16 k-points): 23 s on 4 vCPUs (AMD EPYC).", "r²SCAN relaxation (24 atoms, 24 k-points, 4 steps): 25 s on 16 vCPUs (AMD EPYC).", "r²SCAN single point with band energies, 2 runs (24 atoms, 24 k-points): 21 s (bands at 10 k-points) and 46 s (bands at 57 k-points) on 16 vCPUs (AMD EPYC).", "r²SCAN+SOC single point with band energies (24 atoms, 16 k-points, bands at 13 k-points): 80 s on 16 vCPUs (AMD EPYC).", "Together these used 65 vCPU-minutes."]}}